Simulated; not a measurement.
{"formula": "Cd2RhO4", "space_group": "Pbam", "property": "relaxed structure and formation energy", "method": {"name": "r²SCAN", "program": "dft", "known_error": "On oxides and halides in our tests, it missed measured formation enthalpies by 0.07 eV per atom and volumes by 1% on average. Its competing phases and elements may have used any of our builds. Put on one zero, their energies agreed within 0.13 meV per atom in nine of ten, but about one magnetic run in fifty ended in another state."}, "notes": ["A learned potential took the relaxation's first steps, and DFT finished it. No distortion of lower symmetry was looked for, except any that an order of spins or orbitals brings, so the crystal may be unstable against one.", "The hull is built from a list of measured and predicted phases of these elements, in the same method. Most of those were relaxed by a learned potential and then loosely by DFT, which in a few left the potential's cell as it was.", "In our tests the cohesive energies of 22 transition metals missed by 0.4 eV per atom on average, and a compound carries its elements' errors in proportion.", "The states at the Fermi level are averaged over about 0.1 eV.", "A label such as O1 counts that element's sites, in the structure's order.", "The formation energy is relative to hcp Cd, fcc Rh and O₂ molecules.", "Our list of phases has no other structure of this formula, so none was compared.", "Without a U, r²SCAN can turn an insulating oxide or halide with moments into a metal.", "The calculation leaves out spin–orbit coupling, which is strong on Rh, and can change or remove the moments, and with them the order and any gap.", "r²SCAN can give a metal moments that are too large, or that the real one lacks, and can choose the wrong order."], "values": {"formation_energy_eV_per_atom": -1.095, "energy_above_hull_meV_per_atom": 32, "cohesive_energy_eV_per_atom": 3.8, "band_gap_eV": 0.0, "states_at_fermi_level_per_eV_per_atom": 0.47, "unenhanced_sommerfeld_coefficient_mJ_per_K2_per_mol_of_atoms": 1.1, "density_g_per_cm3": 7.73, "volume_Å3_per_atom": 12.03, "magnetic_order": "ferromagnetic", "kind_of_order_is_decided_in_this_method": true, "net_moment_μB_per_formula_unit": 1.0, "dimensions_of_bonding": 3, "is_polar": false, "nearest_neighbours_Å": {"Rh–O": 1.99, "Cd–O": 2.27}, "neighbours": {"Cd": "7 O (6 at 2.27 to 2.45 and 1 at 2.91 Å) and 4 Cd (2 at 3.11 and 2 at 3.12 Å)", "Rh": "6 O (2 at 1.99 and 4 at 2.02 Å) [RhO₆ octahedron, angles 79 to 101°]", "O1": "2 Rh at 2.02 Å (101° apart) and 3 Cd (1 at 2.27, 1 at 2.45 and 1 at 2.91 Å)", "O2": "1 Rh at 1.99 Å and 4 Cd (2 at 2.30 and 2 at 2.31 Å)"}, "shortest_distances_of_other_pairs_Å": {"Rh–Rh": 3.12, "Cd–Rh": 3.38}, "lowest_mixture_of_other_formulas": [{"formula": "CdO", "space_group": "Fm-3m", "share_of_atoms": 0.571, "formation_energy_eV_per_atom": -1.257, "structure_is_from": "the Materials Project"}, {"formula": "RhO2", "space_group": "P4_2/mnm", "share_of_atoms": 0.429, "formation_energy_eV_per_atom": -0.956, "structure_is_from": "the Materials Project"}], "energy_above_that_mixture_meV_per_atom": 32}, "structure": {"cell": {"a": 5.52, "b": 9.777, "c": 3.12}, "sites": [["Cd", "4g", 0.0559, 0.3238, 0], ["Rh", "2b", 0, 0, 0.5], ["O", "4g", 0.2209, 0.0407, 0], ["O", "4h", 0.1379, 0.8121, 0.5]], "relaxed_in": "r²SCAN", "before_relaxation": {"source": "a calculated one from the Open Quantum Materials Database", "space_group": "Pbam", "cell": {"a": 5.546, "b": 9.852, "c": 3.149}, "sites": [["Cd", "4g", 0.056, 0.3247, 0], ["Rh", "2b", 0, 0, 0.5], ["O", "4g", 0.2224, 0.0388, 0], ["O", "4h", 0.1358, 0.8115, 0.5]]}}, "notes_on_the_results": {"notes": ["Through its 7 O, Cd shares faces with 2 Cd, edges with 3 Cd and 4 Rh, and corners with 6 Cd and 2 Rh. Through its 6 O, Rh shares edges with 8 Cd and 2 Rh, and corners with 4 Cd."]}, "run_times": {"relaxation_and_ground_state": ["The learned potential PET-MAD, first guess at the structure, which DFT may not use (14 atoms): 16 s on 4 vCPUs (AMD EPYC).", "r²SCAN single point, 7 runs (14 atoms): from 15 s (112 k-points, light settings) to 32 s (128 k-points, spin-polarised, light settings) on 4 vCPUs (Intel Xeon), summing to 2.6 min.", "r²SCAN single point, 12 runs (spin-polarised): from 14 s (28 atoms, 72 k-points, light settings) to 86 s (28 atoms, 280 k-points) on 16 vCPUs (Intel Xeon), summing to 7.0 min.", "r²SCAN relaxation, 3 runs (spin-polarised): from 34 s (14 atoms, 240 k-points, 5 steps) to 85 s (28 atoms, 120 k-points, 5 steps) on 16 vCPUs (Intel Xeon), summing to 2.6 min.", "r²SCAN single point with band energies, 3 runs (14 atoms, 560 k-points, spin-polarised): from 24 s (bands at 15 k-points) to 43 s (bands at 246 k-points) on 16 vCPUs, summing to 1.7 min.", "Together these used 3.2 vCPU-hours."]}}